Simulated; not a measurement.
{"formula": "Na3MnIn3Br8", "space_group": "R-3m", "property": "band gap", "method": {"name": "HSE06, without phonons or spin–orbit coupling", "program": "dft", "known_error": "We have no test on such magnets, and in our tests on 44 magnetic insulators of 3d metals HSE06 missed the measured gap by 0.7 eV on average."}, "notes": ["Whether the gap is direct is judged in the zone of the magnetic cell, which is twice as large as the crystal's primitive cell and folds its bands.", "Excitations within a partly filled d shell can absorb light far below this gap.", "HSE06 with spin–orbit coupling isn't set up here for magnets.", "Spin–orbit coupling, which is left out, may change this gap.", "The remaining notes are on the crystal's structure and ground state.", "r²SCAN+U+rVV10 can choose the wrong magnetic order, or give one to a crystal that really has none."], "caution": "The crystal's structure or ground state is in some doubt; see the notes after the results.", "values": {"band_gap_eV": 2.85, "gap_type": "indirect", "least_direct_gap_eV": 3.13, "band_gap_with_spin_orbit_eV": null, "sizes_of_the_largest_moments_within_atomic_spheres_μB": {"Mn": 4.59}}, "structure": {"cell": {"a": 8.38, "c": 23.09}, "sites": [["Na", "9d", 0.5, 0, 0.5], ["Mn", "3b", 0, 0, 0.5], ["In", "9e", 0.5, 0, 0], ["Br", "6c", 0, 0, 0.2379], ["Br", "18h", 0.1547, 0.8453, 0.5672]], "relaxed_in": "r²SCAN+U+rVV10 (U = 1.7 eV on Mn)", "starting_structure": "a calculated one from the Alexandria database"}, "ground_state": {"method": "r²SCAN+U+rVV10", "program": "dft", "energy_above_hull_meV_per_atom": 50, "band_gap_eV": 2.4, "magnetic_order": "antiferromagnetic", "kind_of_order_is_decided_in_this_method": false}, "notes_on_the_results": {"notes": ["The remaining notes are on the crystal's structure and ground state.", "The magnetic order is undecided, since the lowest states are too close to rank with confidence. The spins lie 8.4 Å or more apart and hardly couple, so they would be paramagnetic at all but the lowest temperatures."]}, "run_times": {"this_property": ["HSE06 single point with band energies (30 atoms, 8 k-points, bands at 5 k-points, spin-polarised): 98 s on 32 vCPUs (Intel Xeon).", "PBEsol+U single point (30 atoms, 4 k-points, spin-polarised): 21 s on 4 vCPUs (Intel Xeon).", "HSE06 single point (30 atoms, 8 k-points, spin-polarised): 31 s on 32 vCPUs (Intel Xeon).", "Together these used 70 vCPU-minutes."]}}